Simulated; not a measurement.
{"formula": "TiH2I3", "space_group": "P6_3/mmc", "property": "magnetic ground state among collinear orders", "method": {"name": "r²SCAN+U+rVV10 (U = 1.4 eV on Ti)", "program": "dft", "known_error": "On oxides and halides with a U in our tests, it told rightly whether a magnet has a net moment or is an antiferromagnet in 158 of 184, missed measured ordered moments by 0.3 μB on average, and gave an order to 10 of 11 that really have none. Its competing phases and elements may have used any of our builds. Put on one zero, their energies agreed within 0.13 meV per atom in nine of ten, but about one magnetic run in fifty ended in another state."}, "notes": ["The moments are spins alone, and a site's is that within a sphere whose radius is about 0.4 of its atom's shortest bond.", "The values with spin–orbit coupling rest on a further run, with no atom moved and the spins started along c. All the others leave it out.", "In our tests on five chlorides and bromides, the gap in r²SCAN with a U was up to 1.5 eV too narrow.", "A U can give moments to a compound with one d electron that really has none, as it does the metal SrVO₃, and VO₂, whose ions really pair."], "caution": "Some of these results are doubtful; see the notes after them.", "structure": {"cell": {"a": 8.06, "c": 6.636}, "sites": [["Ti", "2a", 0, 0, 0], ["H", "4f", "1/3", "2/3", 0.1938], ["I", "6h", 0.8372, 0.6744, 0.25]], "relaxed_in": "r²SCAN+U+rVV10 (U = 1.4 eV on Ti)", "starting_structure": "a calculated one from the Alexandria database"}, "values": {"magnetic_order": "antiferromagnetic", "kind_of_order_is_decided_in_this_method": false, "net_moment_μB_per_formula_unit": 0.0, "site_moments_μB": {"Ti": [0.9, -0.9]}, "with_spin_orbit": {"sizes_of_spin_moments_μB": {"Ti": 0.9}}, "without_it_on_the_same_k_points": {"sizes_of_spin_moments_μB": {"Ti": 0.9}}, "list_of_orders": [{"order": "the ground state's order (spins opposed in all of the Ti–Ti pairs at 3.39 Å and 2/3 at 8.04 Å)", "energy_meV_per_magnetic_atom": -96}, {"order": "spins opposed in all of the Ti–Ti pairs at 3.39 Å and none at 8.04 Å", "energy_meV_per_magnetic_atom": -96}, {"order": "spins opposed in half of the Ti–Ti pairs at 3.39 Å and 2/3 at 8.04 Å", "energy_meV_per_magnetic_atom": -51}, {"order": "spins opposed in half of the Ti–Ti pairs at 3.39 Å and none at 8.04 Å", "energy_meV_per_magnetic_atom": -51}, {"order": "parallel spins", "energy_meV_per_magnetic_atom": 0}]}, "ground_state": {"method": "r²SCAN+U+rVV10", "program": "dft", "energy_above_hull_meV_per_atom": 32}, "notes_on_the_results": {"notes": ["By their coarse meshes of k-points, the list's energies can be several meV off.", "The magnetic order is undecided, since the states that were compared may fill their orbitals differently. The values are for the one that ends lowest. Spins are opposed in all of the Ti–Ti pairs at 3.32 Å. The spins form alternating (102) layers, 3.0 Å apart.", "This is the lowest state found from seven collinear starts. The list's distances and energies, per Ti, are from rougher runs with fewer k-points, on the structure relaxed from parallel spins. With the two compared states relaxed and with the full k-points, this state lies 107 meV per Ti below parallel spins. The list leaves out further states, from 0.0 up.", "This order drops a symmetry axis through the Ti ions, whose partly filled d level can then take a filling of its orbitals that parallel spins may have missed. So its difference from parallel spins may not be a coupling of the spins, and the order is in doubt.", "The electrons with a U may settle in several states, and this is the lowest that a search found in this cell."]}}